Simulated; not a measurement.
{"formula": "RbNa2TaSe4", "space_group": "I-42m", "property": "refractive index and optical absorption", "method": {"name": "r²SCAN+rVV10 by independent particles, moved to HSE06's gap, without excitons, local fields, phonons or spin–orbit coupling", "program": "dft", "known_error": "In our tests on 54 crystals with direct gaps over 1.2 eV, it missed the refractive index measured below the gap by 3% on average, while Abbe numbers were about a quarter too high, and absorption near the edge was often only half the measured."}, "notes": ["The onsets share the error of HSE06's gap. In our tests on 150 semiconductors to which it gave 1 to 4 eV, HSE06 missed the measured gap by 0.3 eV on average, and was up to about 1 eV too narrow in ionic ones.", "Coordinates of k are in the reciprocal axes of the conventional cell.", "The remaining notes are on the crystal's structure and ground state.", "The gap in r²SCAN+rVV10 is typically 20 to 30% too narrow, by our tests."], "caution": "Some of these results are doubtful; see the notes after them.", "values": {"refractive_index_at_long_wavelengths": 2.14, "electronic_permittivity": 4.6, "refractive_index_at_589_nm": 2.3, "refractive_index_at_589_nm_by_polarisation": {"across c": 2.31, "along c": 2.28}, "birefringence_at_long_wavelengths": 0.029, "birefringence_at_589_nm": 0.028, "abbe_number": 8.1, "onset_of_direct_absorption_at_1_per_μm_eV": 2.9, "onset_above_band_gap_eV": 0.02, "onset_of_direct_absorption_at_10_per_μm_eV": 3.19, "direct_absorption_at_589_nm_per_μm": 0, "efficiency_of_an_ideal_solar_cell_0.5_μm_thick_by_direct_absorption_percent": 5.8}, "structure": {"cell": {"a": 7.515, "c": 8.763}, "sites": [["Rb", "2a", 0, 0, 0], ["Na", "4d", 0, 0.5, 0.25], ["Ta", "2b", 0, 0, 0.5], ["Se", "8i", 0.187, 0.187, 0.3462]], "relaxed_in": "r²SCAN+rVV10", "starting_structure": "a calculated one from the Alexandria database"}, "ground_state": {"method": "r²SCAN+rVV10", "program": "dft", "energy_above_hull_meV_per_atom": 23, "magnetic_order": "none"}, "notes_on_the_results": {"notes": ["Every transition is moved up by 0.54 eV, which makes the least direct gap 2.88 eV, as in HSE06. That is also its band gap.", "The transition across r²SCAN+rVV10's least direct gap, at the zone-boundary point k = (0, 0, 1), is allowed: its Kane energy 2|p|²/m is 1.50 eV, as a mean over polarisations (0.77 across c and 3.0 along c). That is summed over the 3 transitions within about 0.03 eV of the lowest. Another strong transition lies only 0.11 eV higher, and isn't counted.", "The polarisations' onsets lie close together: their spread, from where one reaches 1 per μm to where all do, is 0.05 eV.", "Up to 10 eV, the mean ε₂, smoothed by 0.1 eV, has 6 peaks, of which the lowest in energy and the most prominent are 4.3 at 3.8 eV, 6.3 at 4.6 eV, 6.0 at 5.5 eV and 5.5 at 7.3 eV.", "Sunlight (AM1.5G) offers 2.6 mA/cm² above the band gap of 2.88 eV, of which a film 500 nm thick on a mirror, with no reflection at its front, absorbs 2.4. With only the radiative loss of a perfect absorber with that gap, a film's efficiency would be 5.8%.", "Spin–orbit coupling, which is left out, narrows the least direct gap by 0.08 eV, and may move the onsets by as much."]}, "run_times": {"this_property": ["HSE06 single point with band energies (8 atoms, 45 k-points, bands at 4 k-points): 12 s on 16 vCPUs (AMD EPYC).", "r²SCAN+rVV10 single point with independent-particle optics (8 atoms, 4×4×4 k-mesh, 101 bands, k·p interpolation between the k-points): 82 s on 4 vCPUs (Intel Xeon).", "r²SCAN+rVV10 single point with independent-particle optics (8 atoms, 4×4×4 k-mesh, 1 k-point for the optics, 21 empty bands): 47 s on 4 vCPUs (Intel Xeon).", "Together these used 12 vCPU-minutes."]}}